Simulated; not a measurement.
{"formula": "ScCoGa", "space_group": "C2/m", "property": "relaxed structure and formation energy", "method": {"name": "r²SCAN", "program": "dft", "known_error": "On magnetic metals in our tests, it missed measured formation enthalpies by 0.08 eV per atom and volumes by 2% on average. Its competing phases and elements may have used any of our builds. Put on one zero, their energies agreed within 0.13 meV per atom in nine of ten, but about one magnetic run in fifty ended in another state."}, "notes": ["A learned potential took the relaxation's first steps, and DFT finished it. No distortion of lower symmetry was looked for, except any that an order of spins or orbitals brings, so the crystal may be unstable against one.", "The hull is built from a list of measured and predicted phases of these elements, in the same method. Most of those were relaxed by a learned potential and then loosely by DFT, which in a few left the potential's cell as it was.", "In our tests the cohesive energies of 22 transition metals missed by 0.4 eV per atom on average, and a compound carries its elements' errors in proportion.", "The states at the Fermi level are averaged over about 0.1 eV.", "The formation energy is relative to hcp Sc (ferromagnetic in r²SCAN, unlike the real metal; the moments lower that metal by about 40 meV per Sc atom), ferromagnetic fcc Co (lower in r²SCAN than its usual form) and α-Ga.", "r²SCAN puts the magnetic metals Cr, Fe and Co too low in energy beside many of their compounds, so one that has been made can seem unstable, most of all where that element is among its competing phases. In our tests, the formation energies of CoSb, Co₂P, Zr₂Co, HfCo₂, FeGe, FeSi and Cr₃Si lay about 0.1 to 0.2 eV per atom above measured ones, but those of Pt's alloys with Cr or Fe (CrPt₃, FePt, FePt₃ and Fe₃Pt) lay about as far below.", "r²SCAN can give a metal moments that are too large, or that the real one lacks, and can choose the wrong order."], "caution": "Some of these results are doubtful; see the notes after them.", "structure": {"cell": {"a": 9.318, "b": 4.109, "c": 6.514, "beta": 130.32}, "sites": [["Sc", "4i", 0.0597, 0, 0.3121], ["Co", "4i", 0.355, 0, 0.3054], ["Ga", "4i", 0.324, 0, 0.8929]], "relaxed_in": "r²SCAN", "before_relaxation": {"source": "a guess, made by putting other elements into another crystal's structure, and relaxing or resizing it with learned potentials", "space_group": "C2/m", "cell": {"a": 9.51, "b": 4.08, "c": 6.496, "beta": 130.91}, "sites": [["Sc", "4i", 0.0556, 0, 0.3101], ["Co", "4i", 0.3543, 0, 0.3037], ["Ga", "4i", 0.3246, 0, 0.8928]]}}, "values": {"formation_energy_eV_per_atom": -0.458, "energy_above_hull_meV_per_atom": 58, "cohesive_energy_eV_per_atom": 4.32, "band_gap_eV": 0.0, "states_at_fermi_level_per_eV_per_atom": 0.46, "unenhanced_sommerfeld_coefficient_mJ_per_K2_per_mol_of_atoms": 1.07, "density_g_per_cm3": 6.06, "volume_Å3_per_atom": 15.85, "magnetic_order": "antiferromagnetic", "kind_of_order_is_decided_in_this_method": true, "net_moment_μB_per_formula_unit": 0.0, "dimensions_of_bonding": 3, "is_polar": false, "nearest_neighbours_Å": {"Co–Co": 2.21, "Co–Ga": 2.43, "Sc–Co": 2.78}, "neighbours": {"Sc": "5 Co (3 at 2.78 and 2 at 2.92 Å), 6 Ga at 2.88 to 3.01 Å and 4 Sc (1 at 3.28, 2 at 3.40 and 1 at 3.45 Å) [1 more Co at 3.32 Å]", "Co": "1 Co at 2.21 Å, 3 Ga (2 at 2.43 and 1 at 2.51 Å) and 5 Sc (3 at 2.78 and 2 at 2.92 Å)", "Ga": "3 Co (2 at 2.43 and 1 at 2.51 Å), 1 Ga at 2.60 Å and 6 Sc at 2.88 to 3.01 Å"}, "lowest_mixture_of_other_formulas": [{"formula": "Sc2Co3Ga", "space_group": "P6_3/mmc", "share_of_atoms": 0.571, "formation_energy_eV_per_atom": -0.416, "structure_is_from": "OQMD"}, {"formula": "Sc3CoGa5", "space_group": "P-62m", "share_of_atoms": 0.429, "formation_energy_eV_per_atom": -0.651, "structure_is_by_analogy": true}], "energy_above_that_mixture_meV_per_atom": 58}, "notes_on_the_results": {"notes": ["Another structure of this formula, one built by analogy with a form of YCoGa, in space group Pnma, lies 22 meV per atom below the crystal. That structure has a formation energy of −0.480 eV per atom and 15.9 Å³ per atom, and is listed with 12 atoms in its primitive cell. On its own mesh of k-points, that structure's gap is zero in r²SCAN.", "The relaxed crystal is itself among the listed phases, one built by analogy with a form of ScNiGa.", "Against the structure on which the magnetic orders were first compared, the lowest one's relaxation strains the crystal by up to 3.3% and shifts atoms by up to 0.09 Å."]}, "run_times": {"relaxation_and_ground_state": ["The learned potential PET-OMat, first guess at the structure, which DFT may not use (6 atoms): 11 s on 4 vCPUs (AMD EPYC).", "r²SCAN single point, 6 runs (6 atoms): from 10 s (96 k-points, spin-polarised) to 44 s (480 k-points, spin-polarised, light settings) on 4 vCPUs (Intel Xeon), summing to 2.5 min.", "r²SCAN single point, 14 runs (spin-polarised): from 6 s to 40 s (both of those: 12 atoms, 240 k-points, light settings) on 16 vCPUs, summing to 4.5 min.", "r²SCAN relaxation, 6 runs: from 8 s (6 atoms, 384 k-points, 7 steps) to 71 s (6 atoms, 400 k-points, spin-polarised, 13 steps) on 16 vCPUs, summing to 4.3 min.", "r²SCAN single point with band energies (12 atoms, 540 k-points, bands at 347 k-points, spin-polarised): 37 s on 16 vCPUs (AMD EPYC).", "Together these used 2.7 vCPU-hours."]}}